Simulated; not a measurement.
{"formula": "BaTi3Nb4O17", "space_group": "Cmcm", "property": "spin–orbit splittings at the band edges", "method": {"name": "r²SCAN with spin–orbit coupling", "program": "dft", "known_error": "In our tests on 11 semiconductors with no atom heavier than tellurium, r²SCAN's split-off energies were typically 5% under the measured ones (in Carrier and Wei, arXiv:cond-mat/0403409), while its gaps are usually too narrow, and its spin splittings have had only one test against measurement (Sakano et al., arXiv:1205.3005)."}, "notes": ["The bands, and so the gap, were made self-consistent with spin–orbit coupling, with no atom moved.", "The crystal has an inversion, which with time reversal keeps every level twofold, so no band's spins are split.", "Coordinates of k are in the reciprocal axes of the conventional cell.", "The remaining notes are on the crystal's structure and ground state.", "The gap in r²SCAN is typically 20 to 30% too narrow, by our tests."], "values": {"r²SCAN_gap_without_the_coupling_eV": 2.71, "r²SCAN_gap_with_the_coupling_eV": 2.71, "valence_top_at": "Γ", "conduction_bottom_at": "zone-boundary point k = (0.5, 0.5, 0)", "valence_spin_splitting_meV": 0, "valence_spin_splitting_coefficient_α_eV_Å": 0, "conduction_spin_splitting_meV": 0, "conduction_spin_splitting_coefficient_α_eV_Å": 0}, "structure": {"cell": {"a": 6.643, "b": 8.989, "c": 21.179}, "sites": [["Ba", "4c", 0, 0.476, 0.25], ["Ti", "4a", 0, 0, 0], ["Ti", "8f", 0, 0.3868, 0.5563], ["Nb", "8f", 0, 0.1557, 0.6596], ["Nb", "8f", 0, 0.2355, 0.1052], ["O", "4c", 0, 0.7973, 0.25], ["O", "8f", 0, 0.0482, 0.1633], ["O", "8f", 0, 0.1674, 0.5628], ["O", "8f", 0, 0.3849, 0.6398], ["O", "8f", 0, 0.394, 0.043], ["O", "16h", 0.1949, 0.1115, 0.0506], ["O", "16h", 0.2034, 0.3181, 0.158]], "relaxed_in": "r²SCAN", "starting_structure": "a calculated one from the Open Quantum Materials Database"}, "ground_state": {"method": "r²SCAN", "program": "dft", "energy_above_hull_meV_per_atom": 15, "magnetic_order": "none"}, "notes_on_the_results": {"notes": ["Without the coupling, neither edge is a threefold level that lies clear of the other bands, so no split-off energy is given."]}, "run_times": {"this_property": ["r²SCAN+SOC single point with band energies (50 atoms, 16 k-points, with a search for the band edges over many further k-points): 56 s on 16 vCPUs (AMD EPYC)."]}}